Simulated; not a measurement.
{"formula": "Sr2ZnSi2O7", "space_group": "P-42_1m", "property": "point defect", "of": {"defect": "Nd on Sr's site"}, "method": {"name": "HSE06 supercell at one k-point, with the atoms held where r²SCAN left them after a search in PBEsol, and corrected for its size, with the 4f electrons of Nd held in the core, as many as Nd³⁺ has", "program": "VASP 6.6.1, with our DFT code for the band gap and the permittivities, and pydefect 0.10.1 for the correction", "known_error": "This sort of defect wasn't checked systematically, but donors' levels deeper than 0.1 eV were 0.3 eV from measured ones on average, and anion vacancies' 0.5 eV; any level at which the 4f shell of Nd gains or loses an electron is missing, and so is any charge that needs one."}, "notes": ["Charges from +1 to −1 were calculated, in a supercell of 48 atoms whose images lie 9.5 Å apart. There, at one mean-value k-point, away from Γ, VASP relaxed eleven defect structures with PBEsol, and then, with r²SCAN, the best at each charge that the defect held. A relaxation stops, often at its first step in the second functional, once it is predicted to gain under 4 meV more in the first or 8 meV in the second, and that gain is counted. One that runs out of steps may have up to 50 meV left. The size correction (after Kumagai and Oba) uses a static permittivity of 6.9 to 8.8 by axis.", "Only the nearest neighbours are listed, so longer bonds may be left out.", "The remaining notes are on the crystal's structure and ground state.", "The gap in r²SCAN is typically 20 to 30% too narrow, by our tests."], "caution": "Some of these results are doubtful; see the notes after them.", "structure": {"cell": {"a": 8.002, "c": 5.169}, "sites": [["Sr", "4e", 0.1655, 0.6655, 0.4931], ["Zn", "2a", 0, 0, 0], ["Si", "4e", 0.3613, 0.8613, 0.0529], ["O", "2c", 0, 0.5, 0.8393], ["O", "4e", 0.3603, 0.8603, 0.7432], ["O", "8f", 0.0799, 0.1903, 0.8012]], "relaxed_in": "r²SCAN", "starting_structure": "a calculated one from the Materials Project"}, "values": {"host_band_gap_eV": 5.81, "stable_charges": [1, 0], "further_charges_may_be_stable": true, "transition_levels": [{"charges": "+1/0", "above_valence_band_eV": null, "below_conduction_band_eV": null}]}, "ground_state": {"method": "r²SCAN", "program": "our DFT code", "energy_above_hull_meV_per_atom": 0, "magnetic_order": "none"}, "notes_on_the_results": {"notes": ["VASP then ran HSE06 on two of the defect's structures and on the perfect cell, with the atoms held. Those are the states that were stable in r²SCAN or might become so, and the hybrid hasn't tested any other charge. The valence-band top is the perfect cell's highest level, moved by r²SCAN's step from its k-point to the true top, and the gap of 5.8 eV is HSE06's by our DFT code.", "As the Fermi level rises through the gap, the defect's charge goes from +1 to 0. (+1/0) isn't settled: at a charge of 0, the study in r²SCAN, with self-interaction taken out, traps its electron, and the hybrid binds it less than that study does, and by under 0.6 eV if at all, on a structure from that study. It isn't known whether the defect can turn negative.", "Counting from the valence-band top, the study from r²SCAN's energies, in the same gap, has (+1/0) at 5.16 eV. That study's energy at a charge of 0 isn't plain r²SCAN's, whose self-interaction tends to spread a carrier. The trapped electron's energy is taken from its orbital, as calculated in the same structure without that carrier.", "At a charge of +1, it has 8 O at 2.44 to 2.64 Å, where Sr had 8 O at 2.55 to 2.78 Å.", "With self-interaction taken out, the study in r²SCAN traps an electron 0.65 eV from the conduction-band bottom, at a charge of 0. Methods can differ by half an eV or more on such a carrier, even on one structure.", "The 4f electrons of Nd are held in the core, so any band edge, level or trapping that they would bring is left out. At a charge of −1 the extra electrons spread widely from each of the search's usual starting structures that settled in PBEsol, whose conduction band lies too low. So four distorted starting structures were relaxed again at a k-point where that band lies 0.88 eV higher. The lowest structure that kept those electrons localised was relaxed in r²SCAN at the usual k-point, and kept them there too.", "These further numbers aren't settled. A state at a charge of 0 isn't counted, since a carrier is bound less than in r²SCAN with its self-interaction taken out. If it is counted, then by HSE06's own states, at +1 and 0, (+1/0) lies 0.02 eV inside the conduction band.", "No starting structure put a second electron into the first one's distortion, so a state with two may lie lower than any here, which would deepen its level or add one.", "HSE06 often makes so wide a gap too narrow, by a few tenths of an eV or, in the widest, by over 2 eV, so levels may lie further from one edge or both than is given, and one just inside the true gap may be missed."]}, "run_times": {"this_property": ["Our DFT code, r²SCAN single point (24 atoms, 24 k-points): 7 s on 4 vCPUs (AMD EPYC 9R45).", "Our DFT code, HSE06 single point (24 atoms, 16 k-points): 37 s on 16 vCPUs (Intel Xeon).", "Our DFT code, r²SCAN single point with band energies (24 atoms, 54 k-points, bands at 4 k-points): 20 s on 4 vCPUs (Intel Xeon).", "Our DFT code, r²SCAN DFPT Γ-point phonons, permittivity and Born charges with their ground state (24 atoms, 24 k-points, further k-points of its own for the field's response): 2.5 min on 4 vCPUs (Intel Xeon 6975P-C).", "pydefect, finite-size charge corrections, 15 runs: 2 to 3 s each on 4 vCPUs (AMD EPYC), summing to 32 s.", "Its runs, timed or not, include those on the perfect crystal, and the semilocal search for the defect's structures."]}}